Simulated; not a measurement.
{"formula": "Sc2NbRh5B2", "space_group": "P4/mbm", "property": "electric field gradients and quadrupole couplings", "method": {"name": "r²SCAN", "program": "dft", "known_error": "In our tests on 74 crystals, 83 quadrupole couplings of various elements lay typically 10% from the measured ones, and within 25% four times in five, though small ones can be far off."}, "notes": ["The gradients are for atoms at rest. Vzz is the tensor's principal value of largest size. A coupling is the size of eQVzz/h, for the isotope's tabulated quadrupole moment Q (Stone, IAEA, INDC(NDS)-0833, 2021). A site's number counts its element's sites in the structure's order."], "caution": "Some of these results are doubtful; see the notes after them.", "structure": {"cell": {"a": 9.239, "c": 3.215}, "sites": [["Sc", "4g", 0.1737, 0.6737, 0], ["Nb", "2a", 0, 0, 0], ["Rh", "2c", 0, 0.5, 0.5], ["Rh", "8j", 0.0717, 0.2184, 0.5], ["B", "4g", 0.3793, 0.8793, 0]], "relaxed_in": "r²SCAN", "starting_structure": "a calculated one from the Alexandria database"}, "values": {"sites": {"Sc": {"Vzz_1e21_V_per_m2": -0.81, "asymmetry": 0.6, "isotope": "45Sc", "quadrupole_coupling_size_MHz": 4.29, "highest_NQR_line_MHz": 0.884}, "Nb": {"Vzz_1e21_V_per_m2": -0.07, "asymmetry": 0.0, "isotope": "93Nb", "quadrupole_coupling_size_MHz": 0.571, "highest_NQR_line_MHz": 0.095}, "Rh1": {"Vzz_1e21_V_per_m2": -6.35, "asymmetry": 0.18}, "Rh2": {"Vzz_1e21_V_per_m2": 3.9, "asymmetry": 0.58}, "B": {"Vzz_1e21_V_per_m2": -0.39, "asymmetry": 0.04, "Vzz_axis": "along c", "isotope": "11B", "quadrupole_coupling_size_MHz": 0.386, "highest_NQR_line_MHz": 0.193}}}, "ground_state": {"method": "r²SCAN", "program": "dft", "energy_above_hull_meV_per_atom": 39, "magnetic_order": "none"}, "notes_on_the_results": {"notes": ["By Löwdin's projections, B's p orbital along the axis of Vzz holds 0.88 electrons, and the two across it 0.87 each on average. These counts move charge from anions to cations, so they compare only between sites with like neighbours, and to about 0.03 electron. In our tests an imbalance of under 0.2 electron followed the gradient poorly.", "At Sc, Nb, Rh1 and Rh2, a coarser mesh of k-points may change the gradient by up to a quarter, or by 0.04 × 10²¹ V/m² where it is small."]}, "run_times": {"this_property": ["r²SCAN single point with electric field gradients, 2 runs (20 atoms): 21 s (324 k-points) and 29 s (650 k-points) on 16 vCPUs (Intel Xeon).", "r²SCAN single point (20 atoms, 324 k-points): 26 s on 16 vCPUs (Intel Xeon).", "Together these used 20 vCPU-minutes."]}}